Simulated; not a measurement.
{"formula": "Y2ScIr4Ga3", "space_group": "P-4m2", "property": "Bader charges", "method": {"name": "r²SCAN, with Bader's analysis of the density", "program": "our DFT code", "known_error": "In our tests on over 100 crystals, our DFT code's and VASP's mean charges of an element differed by 0.01 e in the median, and by about 0.3 e at most, in perchlorates, where our DFT code's match a calculation with all the electrons."}, "notes": ["Sites are numbered by element in the order of the structure's list, and are given only where an element's atoms differ by 0.05 e or more.", "A Bader charge is not an oxidation state: in a salt it's usually smaller, and in an alloy it also counts how the atoms share the space.", "Our own script averages the atoms' charges, and gives any maximum of the density on a bond between two like atoms of a non-metal or metalloid to those atoms.", "Electrons between the atoms, as in an electride, count as an atom's unless the density has a maximum there.", "The values leave out spin–orbit coupling."], "values": {"mean_charges_e": {"Y": 1.84, "Sc": 1.54, "Ir": -1.51, "Ga": 0.27}, "charges_of_unlike_sites_e": {"Ir1": -1.09, "Ir2": -1.1, "Ir3": -1.93, "Ga1": 0.18, "Ga2": 0.32}, "mean_basin_volumes_Å3": {"Y": 15.5, "Sc": 10.6, "Ir": 25.3, "Ga": 14.3}}, "structure": {"cell": {"a": 4.137, "c": 10.84}, "sites": [["Y", "2g", 0, 0.5, 0.2756], ["Sc", "1a", 0, 0, 0], ["Ir", "1c", 0.5, 0.5, 0.5], ["Ir", "1d", 0, 0, 0.5], ["Ir", "2g", 0, 0.5, 0.8512], ["Ga", "1b", 0.5, 0.5, 0], ["Ga", "2g", 0, 0.5, 0.6238]], "relaxed_in": "r²SCAN", "starting_structure": "a calculated one from the Alexandria database"}, "ground_state": {"method": "r²SCAN", "program": "our DFT code", "energy_above_hull_meV_per_atom": 70, "magnetic_order": "none"}, "run_times": {"this_property": ["Our DFT code, r²SCAN single point with Bader charges (10 atoms, 486 k-points): 56 s on 4 vCPUs (Intel Xeon)."]}}